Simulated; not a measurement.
{"property": "XPS core-level shifts at a defect", "host": "β-Ga₂O₃", "formula": "Ga2O3", "space_group": "C2/m", "defect": "Ca on a site of Ga next to an interstitial H", "symbol": "Ca_Ga–H_i(0)", "charge": 0, "series": ["Core-level shifts of Ca in β-Ga₂O₃", "Core-level shifts of the host's atoms around a guest on a site of Ga next to an interstitial H in β-Ga₂O₃"], "method": "Every value is calculated by DFT, and not measured, in the plane-wave PAW program VASP 6.6.1. The cell has 170 sites, on a lattice from r²SCAN in our DFT code, with one mean-value k-point, a cutoff of 410 eV, a finer grid for the density than usual and the PAW files Ca_sv, Ga_d_GW, H and O. The start is the lowest state of this charge in an earlier search of many sites, shapes and spins, in r²SCAN and HSE06. Its relaxation is in the meta-GGA r²SCAN, as a closed shell. That state's bonds, charges and core levels are used to choose at most three atoms, within 5.5 Å of the defect. On that structure, r²SCAN, the screened hybrid HSE06 and the GGA PBEsol give each one's binding energy as the difference of two total energies (ΔSCF), without and with a whole core hole. Its electron leaves the cell, the valence electrons relax, and the atoms and the other core electrons are held. The hole has no spin, and there is no spin–orbit coupling. Such an energy holds a constant of the PAW file, so only its shift is given, from a reference in the same supercell. Our own code aligns each cell with the perfect one by its far atoms' core levels, and takes out the potential of a charged defect's images, as Kumagai and Oba's point charges (Phys. Rev. B 89, 195205) in the crystal's calculated static permittivity. Bader charges are from critic2, with the smooth valence density summed in the whole density's basins, so they can differ from all-electron ones. The warm-ups start from neutral atoms' density, which in a charged cell draws a harmless warning from VASP's mixer (BRMIX).", "definitions": "A positive shift is to a higher binding energy. It's that between two peaks of one sample, with one Fermi level, in the limit of few defects. A defect that moves the Fermi level also moves all the peaks together, which isn't counted. A charged defect's own potential is counted, with no screening by free carriers or by a nearby defect of the other sign. The initial-state part is from the Kohn–Sham core level in the ground state, and the screening part is the rest, which is negative where the electrons screen the hole better than at the reference. The final state is the one that an SCF with a closed shell reached, and there are no satellites, widths or intensities. Few atoms lie beside a dilute defect, so a shift doesn't show that its peak could be seen. A small v is a vacancy.", "lab_check": "This method missed its lab check, whose mark was a mean miss of 25%. On 36 shifts of a host's atom with one or two known bonds changed, r²SCAN's mean miss was 0.63 eV, or 56% of the measured shifts' mean size (59% in HSE06 and 52% in PBEsol). Of the 34 that were measured at 0.3 eV or more, it gave 33 the right sign and 1 almost no shift, but it gave the smaller shift of Si–H in silicon the wrong sign. All are lines of O, C, Si, Ge or As, so no metal's line was checked, and none was measured at a lone defect in a bulk crystal. They are of the same bond at a surface, at an interface or in a film, where its strain, screening and charge differ. Our shift was too large in 13 of the 14 where our defect was charged (mostly O–H), and too small in 15 of the 22 where it was neutral. On 6 shifts between two forms of a guest, mostly in heavily doped or implanted samples, r²SCAN's mean miss was 2.55 eV (89%), with every sign right. Most of that miss is from two shifts in SiO₂ between forms of opposite charge, which it made about 2.5 times too large.", "known_error": "In our tests in r²SCAN, a cell about twice as large moved 35 shifts at 16 charged defects by a mean 0.02 eV (1.5% of their mean size) and at most 0.08, and 12 shifts at 6 neutral ones by a mean 0.04 eV (6%) and at most 0.15, at a deep defect in silicon. A cutoff of 600 eV with harder PAW files for the light elements moved 20 shifts by a mean 0.01 eV (0.7%). Like atoms' core levels in the perfect cells differ by up to 0.04 eV, and mostly by under 0.01, so a shift of under 0.1 eV means little. Searching 61 defects again, with three times the random moves, found a lower state at 7 of their 183 stable charges (4%).", "notes": ["H has no core level."], "lines": [{"line": "Ca 2p", "atom": "Ca2", "which": "the defect's own Ca", "neighbours_in_r²SCAN": "6 O at 2.15 to 2.32 Å", "Bader_charge_in_r²SCAN_e": 1.57, "against": "the line of Ca_Ga(-1) in the same crystal", "shift_eV": {"r²SCAN": 0.79, "HSE06": 0.81, "PBEsol": 0.76}, "agreement_between_methods": "The three methods agree on the sign. They span 0.05 eV, or 6% of their mean size.", "parts_in_r²SCAN_eV": {"initial_state": 0.77, "screening": 0.02}, "alignment_and_images_included_in_r²SCAN_eV": 0.32, "reference_sites_in_r²SCAN": [{"neighbours": "6 O at 2.16 to 2.32 Å", "Bader_charge_e": 1.55}]}, {"line": "O 1s", "atom": "O3", "which": "an O that is bonded to H, and is on or near a site of its own, 1.0 Å from the nearest part of the defect", "neighbours_in_r²SCAN": "1 H at 1.01 Å, 2 Ga at 1.90 to 2.07 Å and 1 Ca at 2.32 Å", "Bader_charge_in_r²SCAN_e": -1.36, "against": "the line of O on the same kind of site in the perfect crystal", "shift_eV": {"r²SCAN": 1.64, "HSE06": 1.66, "PBEsol": 1.48}, "shift_from_the_mean_line_of_all_its_sites_eV": {"r²SCAN": 1.41, "HSE06": 1.43, "PBEsol": 1.26}, "agreement_between_methods": "The three methods agree on the sign. They span 0.18 eV, or 11% of their mean size.", "parts_in_r²SCAN_eV": {"initial_state": 1.13, "screening": 0.51}, "alignment_and_images_included_in_r²SCAN_eV": 0.03, "reference_sites_in_r²SCAN": [{"share": 0.33, "neighbours": "4 Ga at 1.87 to 2.08 Å", "Bader_charge_e": -1.31, "shift_from_the_mean_eV": 0.1}, {"share": 0.33, "neighbours": "3 Ga at 1.84 to 1.94 Å", "Bader_charge_e": -1.3, "shift_from_the_mean_eV": 0.12}, {"is_this_atom's": true, "share": 0.33, "neighbours": "3 Ga at 1.84 to 1.94 Å", "Bader_charge_e": -1.3, "shift_from_the_mean_eV": -0.22}]}, {"line": "O 1s", "atom": "O5", "which": "of the O at and around the defect, the one with the largest negative initial-state shift, which is on or near a site of its own, 2.2 Å from the nearest part of the defect", "neighbours_in_r²SCAN": "2 Ga at 1.79 to 1.80 Å and 1 Ca at 2.15 Å", "Bader_charge_in_r²SCAN_e": -1.33, "against": "the line of O on the same kind of site in the perfect crystal", "shift_eV": {"r²SCAN": -0.73, "HSE06": -0.75, "PBEsol": -0.69}, "shift_from_the_mean_line_of_all_its_sites_eV": {"r²SCAN": -0.61, "HSE06": -0.62, "PBEsol": -0.58}, "agreement_between_methods": "The three methods agree on the sign. They span 0.06 eV, or 8% of their mean size.", "parts_in_r²SCAN_eV": {"initial_state": -0.86, "screening": 0.13}, "alignment_and_images_included_in_r²SCAN_eV": 0.03, "reference_sites_in_r²SCAN": [{"share": 0.33, "neighbours": "4 Ga at 1.87 to 2.08 Å", "Bader_charge_e": -1.31, "shift_from_the_mean_eV": 0.1}, {"is_this_atom's": true, "share": 0.33, "neighbours": "3 Ga at 1.84 to 1.94 Å", "Bader_charge_e": -1.3, "shift_from_the_mean_eV": 0.12}, {"share": 0.33, "neighbours": "3 Ga at 1.84 to 1.94 Å", "Bader_charge_e": -1.3, "shift_from_the_mean_eV": -0.22}]}], "structure_in_r²SCAN": {"shape": "One H lies between the sites, with 1 O at 1.01 Å. One Ca lies on a 6-fold site of Ga, with 6 O at 2.15 to 2.32 Å. Those two atoms are 3.12 Å apart. The site of Ga that holds Ca is of kind 2 of 2, which has 6 O at 1.94 to 2.07 Å in the perfect crystal.", "largest_force_eV_per_Å": 0.03, "triplet_above_the_closed_shell_at_this_structure_and_k_point_eV": 3.61, "nearest_and_most_shifted_atoms": {"columns": "atom, x, y and z (Å from the defect's middle), Bader charge (e), and initial-state shift (eV; Ca 2p, Ga 2p and O 1s) from its own site in the perfect crystal, or for one of the defect's own atoms from its reference", "rows": ["H1 0.691 1.148 -0.799 +0.66 –", "Ca2 -0.691 -1.148 0.799 +1.57 +0.77", "O3 -0.157 0.705 -0.490 -1.36 +1.13", "O4 2.028 1.839 -1.386 -1.31 +0.44", "O5 -2.827 -1.147 0.529 -1.33 -0.86", "O6 -0.194 -2.945 -0.349 -1.32 -0.81", "O7 1.365 -1.136 1.724 -1.33 -0.55", "Ga8 -0.923 0.384 -2.204 +1.90 +0.49", "O9 -0.835 0.545 2.366 -1.32 -0.29", "O10 -0.832 -2.823 2.386 -1.32 -0.52", "Ga11 2.620 1.907 0.384 +1.90 +0.19", "Ga12 -0.738 1.991 1.024 +1.99 +0.23", "O13 1.217 1.922 1.610 -1.31 +0.02", "O14 -0.371 3.448 -0.206 -1.30 +0.04", "Ga15 2.446 0.341 -2.619 +1.99 +0.20", "O16 0.533 0.361 -3.330 -1.31 +0.20", "O17 -1.818 -1.192 -2.187 -1.29 +0.44"]}, "references": {"Ca_Ga(-1)": "One Ca lies on a 6-fold site of Ga, with 6 O at 2.16 to 2.32 Å. The site of Ga that holds Ca is of kind 2 of 2, which has 6 O at 1.94 to 2.07 Å in the perfect crystal."}, "primitive_cell_Å": ["0.0000 3.0398 0.0000", "-1.3888 0.0000 5.6410", "6.1283 -1.5199 0.0022"], "supercell_matrix": [[-2, -2, -1], [-4, 1, 0], [1, -1, -2]], "nearest_image_Å": 12.6}, "run_times": ["r²SCAN relaxation in VASP, with core levels and a triplet's single point, 2 runs (170 to 171 atoms): 2,406 to 2,620 s each on 16 vCPUs (AMD EPYC).", "r²SCAN relaxation of the perfect cell in VASP, with core levels (170 atoms): 1,010 s on 16 vCPUs (AMD EPYC).", "r²SCAN single point in VASP, and its Bader charges in critic2, 3 runs (170 to 171 atoms): 499 to 747 s each on 16 vCPUs (AMD EPYC).", "r²SCAN single points without a core hole and with each, in VASP, from a semilocal warm-up, 3 runs (170 to 171 atoms): 704 to 1,488 s each on 16 vCPUs (AMD EPYC).", "HSE06 single point without a core hole, in VASP, from a semilocal warm-up, 3 runs (170 to 171 atoms): 2,408 to 3,232 s each on 16 vCPUs (AMD EPYC).", "HSE06 single point with a core hole, in VASP, from a semilocal warm-up, 7 runs (170 to 171 atoms): 1,899 to 2,712 s each on 16 vCPUs (AMD EPYC, Intel Xeon).", "PBEsol single points without a core hole and with each, in VASP, from a semilocal warm-up, 3 runs (170 to 171 atoms): 655 to 863 s each on 16 vCPUs (AMD EPYC, Intel Xeon).", "PBEsol single point without a core hole, in VASP, from a semilocal warm-up (170 atoms): 371 s on 16 vCPUs (AMD EPYC)."]}